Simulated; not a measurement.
{"material": "amorphous Ge₄₁Se₅₉", "family": "infrared chalcogenide glasses", "design": {"base": "Se", "second": "Ge", "second_percent": 41, "third": null, "third_percent": 0, "fourth": null, "fourth_percent": 0}, "nominal_atomic_percent": {"Ge": 41.0, "Se": 59.0}, "method": "One cell of this glass, which learned potentials quenched from the melt and DFT then relaxed. One cell's values scatter about the glass's. The melts were cooled under a load, which was chosen to bring six trial glasses near their measured densities. So fast a quench leaves more disorder than a real glass has, and the composition may really crystallise or unmix. VASP then calculated the cells in r²SCAN+rVV10 at one k-point, without spin. A cell counts as relaxed if no force is over 0.15 eV/Å. A learned potential proposes how the ions follow a strain or a field, and directions in which it slides are pinned. That can leave one cell's modulus a fifth too high. The moduli are Voigt's averages, an upper bound. Neighbours are counted within 0.4 Å of the sum of their covalent radii but not across four-membered rings, and their means are over the atoms. The mean bond length averages each kind of bond's median. The formation energy is from the elements' crystals and molecules, whose runs had their own cutoff and k-meshes, with no correction. The electrons' responses are plain r²SCAN's. The spectrum is of independent electrons on a finer mesh, with the empty bands raised by HSE06's shift. Tauc's line is fitted where α is 100,000 to 400,000 per cm. The index is at 1550 nm, from that spectrum alone. The index leaves out the defects' absorption, below the Tauc gap or under 0.25 eV in r²SCAN. A nearly gapless cell's index can be a fifth from the others'.", "check_against_measurements": {"summary": "Against measurements on chalcogenide films and glasses, this method's mean error, and its root-mean-square error in a change, were: density 3% low and 4% (32 cases, and 1 with no value); Young's modulus 14% low and 20% (32 cases); index 7% high and 11% (18 cases); dielectric constant κ 4% high and 24% (8 cases, and 2 with no value); Tauc gap 22% low and 29% (27 cases). Over amorphous materials of all sorts, they were 1% high and 2% for 50 bond lengths, and 1% high and 13% for 53 coordination numbers. Between like materials the Tauc gap did no better than predicting no change. There were too few cases to judge dielectric constant κ. No formation energy or thermal conductivity was compared.", "properties": {"density": {"bar": "met", "least_change_taken_as_resolved": "10%"}, "Young's modulus": {"bar": "missed, with an error in a change of 20%, against a bar of 13% and 44% for predicting no change", "least_change_taken_as_resolved": "22%"}, "refractive index": {"bar": "missed, with an error in a change of 11%, against a bar of 3.5% and 22% for predicting no change", "least_change_taken_as_resolved": "13%"}, "mean bond length": {"bar": "missed, with an error in a change of 2.7% among films, against a bar of 2% and 22% for predicting no change", "least_change_taken_as_resolved": "4%"}, "mean coordination number": {"bar": "missed, with an error in a change of 13% (15% among films), against a bar of 10% and 69% for predicting no change", "least_change_taken_as_resolved": "17%"}}, "failed": {"Tauc gap, between like materials": "an error in a change of 29%, against a bar of 9% and 24% for predicting no change"}}, "atoms_in_the_cell": {"Ge": 41, "Se": 59}, "density_g_per_cm3": 4.54, "youngs_modulus_gpa": 23.524, "mean_coordination": 2.8, "mean_bond_length_angstrom": 2.422, "formation_energy_ev_per_atom": -0.17, "static_dielectric_constant": 14.543, "refractive_index": 2.912, "tauc_gap_ev": 1.149, "bulk_modulus_gpa": 17.016, "shear_modulus_gpa": 9.264, "electronic_dielectric_constant": 8.086, "hse06_gap_between_levels_at_gamma_ev": 1.258, "failures": [], "structure_from_the_learned_potential": {"cubic_cell_side_angstrom": 14.001, "positions_angstrom": {"Ge": [[0.699, 10.16, 5.551], [4.335, 12.836, 5.645], [2.872, 11.005, 4.507], [4.57, 4.542, 3.58], [12.949, 8.862, 9.077], [12.741, 9.864, 2.622], [6.649, 11.328, 9.151], [4.171, 1.766, 9.567], [13.535, 12.663, 0.33], [12.53, 6.785, 4.649], [7.081, 11.34, 12.704], [2.806, 7.308, 12.097], [1.842, 9.984, 0.408], [8.351, 3.9, 0.326], [10.968, 13.424, 4.63], [7.822, 7.271, 2.658], [11.78, 4.432, 10.532], [9.64, 2.059, 7.987], [2.428, 0.262, 10.661], [7.205, 13.902, 9.458], [11.667, 9.573, 12.659], [9.644, 10.488, 10.469], [0.299, 5.017, 0.608], [1.719, 12.166, 8.654], [4.085, 2.405, 5.999], [5.229, 10.754, 1.499], [11.329, 5.334, 6.608], [8.603, 11.827, 2.179], [13.191, 7.739, 13.203], [5.612, 8.908, 6.11], [1.179, 0.046, 4.533], [12.425, 11.023, 6.007], [6.026, 0.159, 1.634], [13.544, 2.594, 8.614], [4.406, 5.288, 10.54], [5.831, 5.903, 0.036], [7.327, 3.333, 10.899], [1.413, 3.913, 3.97], [13.952, 1.714, 12.795], [9.717, 1.131, 2.414], [8.082, 6.923, 6.032]], "Se": [[6.08, 3.178, 4.739], [10.562, 3.094, 6.011], [10.74, 11.088, 4.311], [8.475, 6.261, 0.327], [3.448, 12.123, 10.277], [11.308, 2.015, 9.706], [5.282, 12.668, 13.649], [0.599, 7.539, 11.323], [6.702, 5.622, 11.042], [5.386, 0.673, 7.839], [3.572, 0.689, 4.062], [13.053, 5.187, 8.313], [6.313, 12.199, 3.246], [0.393, 8.243, 1.239], [12.082, 10.879, 10.592], [7.828, 9.213, 5.284], [3.814, 7.501, 9.952], [8.658, 10.242, 8.361], [8.838, 0.496, 4.554], [3.219, 5.008, 12.609], [6.127, 9.937, 11.107], [0.805, 11.189, 12.713], [0.24, 13.632, 9.824], [12.313, 0.036, 12.626], [2.265, 13.62, 6.868], [2.906, 3.523, 2.145], [11.463, 9.267, 7.206], [1.158, 9.913, 8.034], [0.653, 7.804, 5.161], [0.388, 2.266, 5.288], [12.382, 13.378, 6.557], [9.047, 13.767, 7.795], [8.692, 5.573, 4.231], [11.198, 7.965, 3.079], [2.196, 0.875, 12.931], [5.347, 6.543, 2.561], [12.082, 5.756, 13.67], [9.641, 6.558, 7.798], [4.85, 10.469, 7.724], [9.983, 3.413, 1.963], [5.871, 6.678, 6.914], [8.99, 12.421, 11.732], [3.618, 3.933, 8.749], [13.638, 2.66, 0.9], [4.011, 8.913, 4.335], [9.184, 2.904, 12.3], [8.465, 13.994, 0.713], [11.951, 0.392, 2.724], [9.655, 8.568, 11.856], [2.954, 5.152, 5.289], [6.09, 3.431, 0.591], [5.424, 2.042, 11.58], [7.728, 10.049, 0.593], [2.412, 11.565, 2.136], [13.412, 4.995, 3.134], [3.779, 8.764, 13.727], [11.47, 10.986, 0.6], [0.097, 3.436, 11.04], [7.829, 3.457, 8.593]]}}, "structure_relaxed_by_dft": {"cubic_cell_side_angstrom": 14.083, "positions_angstrom": {"Ge": [[0.794, 10.365, 5.483], [4.425, 13.097, 5.78], [3.001, 11.259, 4.537], [4.569, 4.629, 3.683], [13.027, 8.895, 9.038], [12.73, 10.111, 2.472], [6.731, 11.235, 9.237], [4.225, 1.74, 9.647], [13.653, 12.774, 0.332], [12.484, 7.227, 4.68], [7.111, 11.261, 12.78], [2.794, 7.356, 12.16], [1.882, 10.076, 0.367], [8.341, 3.904, 0.385], [10.97, 13.502, 4.668], [7.924, 7.301, 2.703], [11.766, 4.32, 10.646], [9.67, 1.812, 8.218], [2.484, 0.239, 10.75], [7.203, 13.764, 9.667], [11.818, 9.713, 12.676], [9.704, 10.465, 10.498], [0.371, 5.127, 0.67], [1.768, 12.221, 8.708], [4.104, 2.532, 6.137], [5.146, 10.772, 1.506], [11.332, 5.097, 6.498], [8.537, 11.883, 2.25], [13.323, 7.88, 13.271], [5.728, 9.008, 6.087], [1.208, 0.157, 4.518], [12.566, 11.128, 5.947], [5.983, 0.133, 1.48], [13.53, 2.533, 8.694], [4.444, 5.244, 10.715], [5.854, 5.962, 0.077], [7.373, 3.24, 11.051], [1.362, 4.032, 3.961], [0.003, 1.786, 12.9], [9.656, 1.089, 2.438], [8.214, 6.962, 6.107]], "Se": [[6.101, 3.32, 4.893], [10.511, 2.728, 6.257], [10.807, 11.171, 4.292], [8.538, 6.264, 0.372], [3.527, 12.172, 10.315], [11.358, 1.82, 9.919], [5.306, 12.641, 13.619], [0.62, 7.665, 11.352], [6.753, 5.539, 11.239], [5.506, 0.764, 7.892], [3.606, 0.848, 4.186], [12.967, 5.035, 8.472], [6.206, 12.309, 3.188], [0.406, 8.39, 1.219], [12.113, 10.976, 10.563], [7.956, 9.279, 5.317], [3.895, 7.461, 10.051], [8.726, 10.13, 8.393], [8.755, 0.316, 4.525], [3.182, 5.055, 12.756], [6.191, 9.826, 11.177], [0.869, 11.312, 12.764], [0.31, 13.623, 9.962], [12.46, 0.088, 12.741], [2.249, 13.722, 6.929], [2.953, 3.577, 2.213], [11.643, 9.248, 7.073], [1.165, 10.0, 8.004], [0.723, 8.196, 4.638], [0.271, 2.337, 5.203], [12.407, 13.474, 6.58], [9.054, 13.608, 8.045], [8.817, 5.629, 4.268], [11.226, 8.237, 2.785], [2.257, 0.928, 13.015], [5.392, 6.598, 2.626], [12.22, 5.9, 13.761], [9.691, 6.462, 7.85], [4.961, 10.587, 7.696], [9.929, 3.374, 2.051], [5.921, 6.774, 6.86], [8.921, 12.433, 11.714], [3.674, 3.945, 8.877], [13.741, 2.754, 0.912], [4.149, 9.14, 4.294], [9.19, 2.801, 12.513], [8.475, 14.001, 0.695], [11.905, 0.406, 2.726], [9.814, 8.599, 11.951], [2.922, 5.211, 5.362], [6.062, 3.492, 0.645], [5.417, 1.998, 11.71], [7.806, 10.06, 0.605], [2.578, 11.675, 2.088], [13.56, 5.224, 3.112], [3.798, 8.803, 13.804], [11.519, 11.249, 0.407], [0.077, 3.43, 11.122], [7.99, 3.394, 8.799]]}}, "run_times": ["melt and quench on a learned NEP in LAMMPS, and an anneal on PET-MAD-S 1.6, 6 runs (100 atoms): 1,104 to 1,152 s each on 4 vCPUs (AMD EPYC).", "r²SCAN+rVV10 relaxation in VASP, 6 runs (100 atoms): 402 to 2,076 s each on 16 vCPUs (AMD EPYC, Intel Xeon).", "r²SCAN response to a field in VASP, 4 runs (100 atoms): 1,313 to 1,705 s each on 16 vCPUs (AMD EPYC).", "r²SCAN+rVV10 force constants in VASP, 4 runs (100 atoms): 468 to 787 s each on 16 vCPUs (AMD EPYC).", "r²SCAN+rVV10 elastic constants in VASP, 6 runs (100 atoms): 638 to 1,880 s each on 16 vCPUs (AMD EPYC, Intel Xeon).", "HSE06 levels in VASP, 4 runs (100 atoms): 142 to 211 s each on 16 vCPUs (AMD EPYC).", "r²SCAN optical spectrum in VASP, 4 runs (100 atoms): 346 to 645 s each on 16 vCPUs (AMD EPYC, Intel Xeon)."]}